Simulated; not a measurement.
{"formula": "SbSe2", "space_group": "C2/m", "property": "vacancy", "of": {"defect": "Sb vacancy", "charge": 0}, "method": {"name": "r²SCAN+rVV10 supercell, relaxed in a fixed cell", "program": "dft", "known_error": "In 25 pure metals the vacancy's energy was 0.3 eV from the measured one on average and up to 1.1 eV off, and five vacancies other than O's in compounds with a gap were 0.2 to 1.1 eV too low; no alloy or metallic compound was checked, and of magnetic compounds only two oxides, whose O vacancies were 0.3 and 0.9 eV too high."}, "notes": ["Only the neutral defect was calculated, though in a crystal with a gap a charged one may cost less.", "The values leave out spin–orbit coupling.", "The remaining notes are on the crystal's structure and ground state.", "Without spin–orbit coupling, a narrow gap in r²SCAN+rVV10 of a compound of Sb, Te, Hg or Tl can be too wide as well as too narrow."], "caution": "The crystal's structure or ground state is in some doubt; see the notes after the results.", "structure": {"cell": {"a": 11.287, "b": 4.031, "c": 7.951, "beta": 109.73}, "sites": [["Sb", "4i", 0.1056, 0, 0.3264], ["Se", "4i", 0.3463, 0, 0.3961], ["Se", "4i", 0.389, 0, 0.927]], "relaxed_in": "r²SCAN+rVV10", "starting_structure": "a calculated one from the Alexandria database"}, "values": {"formation_energy_with_its_atom_put_in_its_element_eV": null, "element_as": null, "change_of_net_moment_muB": null}, "ground_state": {"method": "r²SCAN+rVV10", "program": "dft", "energy_above_hull_meV_per_atom": 10, "magnetic_order": "none"}, "notes_on_the_results": {"notes": ["Its energy isn't settled. One Se lies 9.0 Å away, about as far as the supercell reaches, yet its bond to one Sb, which is 6.4 Å from the defect, goes from 2.90 to 3.24 Å. So the distortion may be that of the defect and its copies together, and a lone one's may differ. In a supercell of 60 atoms that repeats every 11.3 Å, the calculation gave 2.13 eV for the vacancy, against rhombohedral Sb (space group R-3m). The cell's net moment changed by 0.92 μB. A lone vacancy's energy in this crystal may be very different, so nothing here counts as a value. A learned potential (PET-OMat) gave DFT its first guess. Nine further starting structures for DFT had a new bond or two between the vacancy's anions, or one anion moved into the empty site. One of the second kind gave the lowest form.", "The remaining notes are on the crystal's structure and ground state.", "The crystal lies 10 meV per atom above another structure of this formula, one built by analogy with a form of BiSe₂, in space group C2/m too but with its atoms arranged differently."]}, "run_times": {"this_property": ["The learned potential PET-OMat, relaxations of a supercell with a vacancy (59 atoms, 1 defect position): 35 s on 16 vCPUs (AMD EPYC).", "r²SCAN+rVV10 relaxation in a fixed cell, 20 runs (3 k-points): from 29 s (60 atoms, 7 steps) to 1.7 min (59 atoms, spin-polarised, 10 steps) on 16 vCPUs (AMD EPYC), summing to 18 min.", "r²SCAN+rVV10 single point, 28 runs (59 atoms): from 19 s (3 k-points) to 1.9 min (12 k-points, spin-polarised) on 16 vCPUs (AMD EPYC), summing to 18 min.", "r²SCAN+rVV10 single point, 2 runs (6 atoms): 3 s (30 k-points) and 7 s (120 k-points) on 4 vCPUs (AMD EPYC).", "Together these used 9.8 vCPU-hours.", "Its runs, timed or not, include those on the perfect crystal, but not any shared ones behind its element's energy."]}}